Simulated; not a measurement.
{"step": "C2H6* → C2H5* + H*", "face": "CoAl(110)", "about": "Part of a network of reactions for the thermal atomic layer deposition of CoAl on itself. The slab was cut from the crystal at rev-vdW-DF2's lattice (a = 2.839 Å), and is 6.2 Å thick, with its lowest 50% of atoms held and Al and Co outermost. It's the face that NiAl and RhAl have lowest in rev-vdW-DF2, and its surface energy is 5% above that of CoAl's own lowest, (210), at the middle of the film's range of chemical potentials. In rev-vdW-DF2's tests of this slab with Cl, CO and an adatom, a finer k-mesh than the energies' moved an energy of adsorption by up to 0.02 eV (0.8%), a wider cell (where the site was the same) by 0.006 eV (0.3%), and more held layers by 0.04 eV (1.9%), where the percentages are of those energies' mean size. The clean slab has no moment in rev-vdW-DF2, but r²SCAN+rVV10 has a magnetic state that is 41 meV an atom lower, which isn't used.", "method": "Plane-wave PAW DFT in our DFT code. rev-vdW-DF2 made the structures and vibrations, from starts that learned potentials proposed, and r²SCAN+rVV10, optB88-vdW and RPBE are single points on those structures. optB88-vdW is close kin to rev-vdW-DF2, so their agreement shows little, and RPBE has no dispersion, so it binds large fragments too weakly. A star marks what is adsorbed. Each fragment is alone in its cell on a clean face, where a film that grows is crowded and rough. Energies are electronic, with no zero-point energy unless they say so. The slab is Al32Co32, with its lowest 32 atoms held, in a cell of 0.91 nm² by 25 Å, with a dipole correction. Its k-mesh is 2×2 shifted for structures and 3×3 shifted for energies, which are extrapolated from a Gaussian smearing of 0.2 eV. Each energy had a search for lower electronic states. rev-vdW-DF2's also tested for a magnet, and the other methods have spin only where it found one. Wavenumbers are with the slab held still, so by the reduced mass the stretch of a bond to one of its atoms is too low, by up to about half where that atom is much the lighter. Reactants and products are each at their lowest found, and apart, from runs that aren't among those timed here. Free molecules and solids were relaxed in rev-vdW-DF2 too, in cells and meshes of their own, and each method has one cutoff for them and the slab. Atoms count as bonded within 1.22 times the sum of their covalent radii plus 0.1 Å, and hollows of different stacking aren't told apart.", "search": "The learned potential PET-MAD began 18 scans and 40 guesses with the bonds half made, and refined the lowest, which it also tried at 24 other places. Another learned potential climbed from 32 copies of the lowest tops. DFT tried 4 of the lowest paths, and a lower one may exist. Moves between sites and conformers are taken to be faster than the step. One calculator jumped between all these structures, which is the likely cause of any warning on its trajectory's energy.", "known_errors": ["Against 15 barriers of small molecules on Ru, Rh, Ir and NiAl, derived from measurements (three are those of functionals that match molecular beams, one of them RPBE), the mean absolute error was 0.41 eV (46% of the mean size) in rev-vdW-DF2, 0.50 (55%) in r²SCAN+rVV10, 0.35 (39%) in optB88-vdW and 0.16 (18%) in RPBE. On average rev-vdW-DF2 put the 7 from the gas 0.56 eV (77%) too low, the 5 splittings on the surface 0.29 eV (31%) too low and the 3 recombinations 0.28 eV (22%) too high. In rev-vdW-DF2, 29 differences between them of over 0.2 eV (0.87 on average) were 58% off, and 86% had the right sign. So rev-vdW-DF2 missed our pass mark (0.2 eV and 25%, with differences under 50% off and 85% right in sign). RPBE met it. Trends between faces are barely tested. No measured case had a halogen, a precursor or a large ligand, or was on Mo or a silicide.", "A random 162 steps were searched again on PET-MAD alone, about three times as hard and from another seed. In rev-vdW-DF2 its top was over 0.1 eV lower (about 14% of a typical barrier) in 24, and that much higher in 11. Only 10 of the lower ones were converged saddles that lead to the products, and those were at most 0.5 eV lower.", "As a test of the program alone, VASP made r²SCAN+rVV10 single points on the same structures for 1099 steps of smaller fragments without spin. Its barriers differed from our DFT code's by a mean 0.004 eV (0.6% of their mean size), and by at most 0.03."], "outcome": "The top is a saddle that was converged on DFT's forces, with a negative curvature along its mode. DFT relaxations from its two sides gave the structures before and after it. Those could stop at 0.05 eV/Å, so either may be a shelf and no true minimum.", "top_above_the_reactants_eV": {"rev-vdW-DF2": 0.57, "r²SCAN+rVV10": 0.51, "optB88-vdW": 0.69, "RPBE": 0.89, "range": "0.38 eV, 57% of their mean size (0.18 eV without RPBE)"}, "top_above_the_free_molecule_eV": {"rev-vdW-DF2": 0.35, "r²SCAN+rVV10": 0.26, "optB88-vdW": 0.42, "RPBE": 1.02, "range": "0.76 eV, 148% of their mean size (0.16 eV without RPBE)", "signs": "agree"}, "reaction_energy_eV": {"rev-vdW-DF2": -0.29, "r²SCAN+rVV10": -0.51, "optB88-vdW": -0.11, "RPBE": 0.2, "range": "0.71 eV, 256% of their mean size (0.40 eV without RPBE)", "signs": "differ, but only by RPBE's"}, "rates": {"about": "By transition-state theory, at kT/h over the highest in free energy of the top and the two sides, with no tunnelling, diffusion or count of equivalent paths. Where two fragments meet, a constant is per site, and is to be multiplied by both coverages. The adsorbate's atoms vibrate harmonically on a rigid slab, with imaginary modes and those under 50 cm⁻¹ raised to that, which understates the entropy of what is loosely bound.", "°C": [200, 300, 400], "forward": {"rev-vdW-DF2_zero_point_change_to_the_top_eV": -0.14, "rev-vdW-DF2_prefactor_over_the_top_at_300_°C_per_s": "2.0e+11", "log10_rate_constant_per_s": {"rev-vdW-DF2": [6.7, 7.5, 8.1], "r²SCAN+rVV10": [7.3, 8.0, 8.6], "optB88-vdW": [5.4, 6.5, 7.2], "RPBE": [3.3, 4.7, 5.7], "range": [4.0, 3.3, 2.9], "range_without_RPBE": [1.9, 1.5, 1.4]}}, "backward": {"rev-vdW-DF2_zero_point_change_to_the_top_eV": 0.05, "rev-vdW-DF2_prefactor_over_the_top_at_300_°C_per_s": "2.9e+13", "log10_rate_constant_per_s": {"rev-vdW-DF2": [3.8, 5.5, 6.7], "r²SCAN+rVV10": [2.1, 4.1, 5.6], "optB88-vdW": [4.4, 6.0, 7.2], "RPBE": [5.6, 7.0, 8.0], "range": [3.5, 2.9, 2.4], "range_without_RPBE": [2.3, 1.9, 1.6]}}, "from_the_gas": {"about": "Of an ideal gas that is trapped at every collision, and then either leaves or takes this step, on 15 sites a nm².", "collisions_per_site_and_s_at_10_Pa": [15000.0, 13000.0, 12000.0], "log10_chance_per_collision": {"rev-vdW-DF2": [-5.2, -4.6, -4.1], "r²SCAN+rVV10": [-4.2, -3.8, -3.5], "optB88-vdW": [-5.9, -5.2, -4.7], "RPBE": [-12.3, -10.5, -9.2], "range": [8.1, 6.7, 5.7], "range_without_RPBE": [1.7, 1.4, 1.2]}}}, "in_rev-vdW-DF2": {"apart": {"C2H6*": "no bond to the slab", "C2H5*": "C to 1 Al and 2 Co", "H*": "H to 2 Co"}, "along_the_path": {"before": {"eV_against_the_top_on_the_structures_mesh": -0.57, "parting_C5–H8_Å": 1.12, "bonded": "no bond to the slab"}, "top": {"eV_against_the_top_on_the_structures_mesh": 0.0, "parting_C5–H8_Å": 1.55, "bonded": "C to 1 Co; H to 1 Co"}, "after": {"eV_against_the_top_on_the_structures_mesh": -0.74, "parting_C5–H8_Å": 2.85, "bonded": "C to 1 Al and 2 Co; H to 1 Co; H to 2 Co"}}, "at_the_top": {"bonds_to_the_slab_Å": {"C5–Co(s)": [2.21], "H8–Co(s)": [1.55]}, "own_bonds_Å": {"C1–H2": 1.1, "C1–H3": 1.1, "C1–H4": 1.1, "C1–C5": 1.52, "C5–H6": 1.1, "C5–H7": 1.1}, "bader_charge_e": -0.24, "bader_charges_e": {"C1": 0.02, "H2": -0.01, "H3": -0.01, "H4": 0.01, "C5": -0.16, "H6": 0.02, "H7": 0.0, "H8": -0.12}, "work_function_eV": {"clean": 5.0, "with_it": 4.56}, "d_band_centre_of_the_bonded_atoms_when_clean_eV": -0.72, "largest_move_of_a_slab_atom_Å": 0.2, "wavenumbers_cm-1": "970i 28 81 112 205 233 331 478 671 892 951 1007 1135 1213 1357 1405 1429 1437 1743 2913 2952 2974 2982 3013", "structure_Å": "C1 0.00 0.00 3.00; H2 1.05 -0.08 2.69; H3 -0.45 -1.00 2.90; H4 -0.02 0.27 4.07; C5 -0.75 1.05 2.20; H6 -0.25 2.02 2.25; H7 -1.77 1.19 2.58; H8 -1.31 0.16 1.06; Co(s) -0.64 1.06 -0.01"}}, "notes": ["In RPBE the reactant lies above the free molecule at this structure, so that method's rates here mean little.", "No barrier was sought between the gas and its adsorbed state."], "run_times": ["a search for a fragment's poses with the learned potential PET-MAD (72 atoms): 136 s on 16 vCPUs (AMD EPYC).", "a search for a step's saddles with the learned potential PET-MAD (72 atoms): 585 s on 16 vCPUs (AMD EPYC).", "rev-vdW-DF2 search for a saddle and its ends in our DFT code, with the learned potential PET-MAD choosing the steps, 2 runs (72 atoms): 272 to 461 s each on 16 vCPUs (AMD EPYC).", "rev-vdW-DF2 relaxation of a slab in our DFT code (64 atoms): 17 s on 16 vCPUs (AMD EPYC).", "rev-vdW-DF2 single point on a slab in our DFT code, with a search for lower electronic states, 3 runs (64 to 72 atoms): 11 to 227 s each on 16 vCPUs (AMD EPYC).", "r²SCAN+rVV10 single point on a slab in our DFT code, with a search for lower electronic states, 2 runs (64 to 72 atoms): 66 to 73 s each on 16 vCPUs (AMD EPYC).", "optB88-vdW single point on a slab in our DFT code, with a search for lower electronic states, 2 runs (64 to 72 atoms): 23 to 33 s each on 16 vCPUs (AMD EPYC).", "RPBE single point on a slab in our DFT code, with a search for lower electronic states, 2 runs (64 to 72 atoms): 18 to 27 s each on 16 vCPUs (AMD EPYC).", "searches for saddles and their ends with a learned potential, and not DFT (72 atoms): 25 s on one shared H100.", "rev-vdW-DF2 force constants of an adsorbate by finite differences in our DFT code, 2 runs (72 atoms): 179 to 190 s each on 16 vCPUs (AMD EPYC)."]}